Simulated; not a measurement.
{"formula": "Y2V2O7", "space_group": "Fd-3m", "property": "Bader charges", "method": {"name": "r²SCAN+U (U = 1 eV on V), with Bader's analysis of the density", "program": "our DFT code", "known_error": "In our tests on over 100 crystals, our DFT code's and VASP's mean charges of an element differed by 0.01 e in the median, and by about 0.3 e at most, in perchlorates, where our DFT code's match a calculation with all the electrons."}, "notes": ["Sites are numbered by element in the order of the structure's list, and are given only where an element's atoms differ by 0.05 e or more.", "A Bader charge is not an oxidation state: in a salt it's usually smaller, and in an alloy it also counts how the atoms share the space.", "Our own script averages the atoms' charges, and gives any maximum of the density on a bond between two like atoms of a non-metal or metalloid to those atoms.", "The remaining notes are on the crystal's structure and ground state.", "r²SCAN+U can choose the wrong magnetic order, or give one to a crystal that really has none.", "A U can give moments to a compound with one d electron that really has none, as it does the metal SrVO₃, and VO₂, whose ions really pair."], "caution": "The crystal's structure or ground state is in some doubt; see the notes after the results.", "structure": {"origin_choice": 2, "cell": {"a": 10.002}, "sites": [["Y", "16c", 0, 0, 0], ["V", "16d", 0.5, 0.5, 0.5], ["O", "8a", 0.125, 0.125, 0.125], ["O", "48f", 0.4201, 0.125, 0.125]], "relaxed_in": "r²SCAN+U (U = 1 eV on V)", "starting_structure": "a calculated one from the Materials Project"}, "values": {"mean_charges_e": {"Y": 2.26, "V": 2.26, "O": -1.29}, "charges_of_unlike_sites_e": {"O1": -1.44, "O2": -1.26}, "mean_basin_volumes_Å3": {"Y": 11.9, "V": 7.0, "O": 12.5}}, "ground_state": {"method": "r²SCAN+U", "program": "our DFT code", "energy_above_hull_meV_per_atom": 40, "magnetic_order": "ferromagnetic"}, "notes_on_the_results": {"notes": ["The remaining notes are on the crystal's structure and ground state.", "Learned potentials relaxed some other structures of this formula and put them higher, and DFT didn't calculate them, so one may still be lower."]}, "run_times": {"this_property": ["Our DFT code, r²SCAN+U single point with Bader charges (22 atoms, 6×6×6 k-mesh, spin-polarised): 43 s on 4 vCPUs (AMD EPYC)."]}}